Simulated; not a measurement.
{"formula": "Cu2CdGeSe4", "space_group": "Pc", "property": "refractive index and optical absorption", "method": {"name": "r²SCAN by independent particles, moved to HSE06's gap, without excitons, local fields, phonons or spin–orbit coupling", "program": "dft", "known_error": "In our tests on 54 crystals with direct gaps over 1.2 eV, it missed the refractive index measured below the gap by 3% on average, while Abbe numbers were about a quarter too high, and absorption near the edge was often only half the measured."}, "notes": ["The onsets share the error of HSE06's gap. In our tests on 80 compounds of Cu or Ag, HSE06 missed the measured gap by 0.35 eV on average, and was usually too narrow.", "The remaining notes are on the crystal's structure and ground state.", "r²SCAN puts Cu's and Ag's filled d levels too high, so such a compound's gap is typically 0.6 to 1.1 eV too narrow, and can close."], "caution": "Some of these results are doubtful; see the notes after them.", "structure": {"cell": {"a": 6.636, "b": 6.988, "c": 10.376, "beta": 129.68}, "sites": [["Cu", "2a", 0, 0.1574, 0], ["Cu", "2a", 0.2585, 0.324, 0.7512], ["Cd", "2a", 0.7529, 0.3286, 0.245], ["Ge", "2a", 0.5, 0.1695, 0.4981], ["Se", "2a", 0.1561, 0.3433, 0.2482], ["Se", "2a", 0.3455, 0.1467, 0.9813], ["Se", "2a", 0.6188, 0.314, 0.7494], ["Se", "2a", 0.8792, 0.1614, 0.5159]], "relaxed_in": "r²SCAN", "starting_structure": "a calculated one from the Materials Project"}, "values": {"refractive_index_at_long_wavelengths": 3.03, "electronic_permittivity": 9.18, "refractive_index_at_589_nm": 3.19, "refractive_index_at_589_nm_by_polarisation": {"nearly perpendicular to the ab plane": 3.02, "along b": 3.24, "at 7° from a": 3.33}, "birefringence_at_long_wavelengths": 0.054, "birefringence_at_589_nm": 0.313, "abbe_number": null, "onset_of_direct_absorption_at_1_per_μm_eV": 0.95, "onset_above_band_gap_eV": 0.04, "onset_of_direct_absorption_at_10_per_μm_eV": 1.88, "direct_absorption_at_589_nm_per_μm": 16, "efficiency_of_an_ideal_solar_cell_0.5_μm_thick_by_direct_absorption_percent": 28.8}, "ground_state": {"method": "r²SCAN", "program": "dft", "energy_above_hull_meV_per_atom": 15, "magnetic_order": "none"}, "notes_on_the_results": {"notes": ["Every transition is moved up by 0.71 eV, which makes the least direct gap 0.91 eV, as in HSE06. That is also its band gap.", "The transition across r²SCAN's least direct gap, at Γ, is allowed: its Kane energy 2|p|²/m is 1.75 eV, as a mean over polarisations. Another strong transition lies only 0.08 eV higher, and isn't counted.", "Some polarisation reaches 1 per μm at 0.91 eV, and at 1.06 eV all of them do, a spread of 0.15 eV. The first polarisation lies nearly perpendicular to the ab plane and the last at 6° from a, 90° apart.", "Up to 8 eV, the mean ε₂, smoothed, has peaks of 6.2 at 2.7 eV, 6.5 at 3.8 eV, 7.5 at 5.1 eV and 8.8 at 6.2 eV.", "Light of 589 nm lies above the direct gap, so the index there is the real part of a complex one, which we haven't tested and which can change fast with the wavelength. The mean index doesn't rise from 656 nm to 486, where it is 3.36 and 3.20, so it has no Abbe number.", "Sunlight (AM1.5G) offers 52.1 mA/cm² above the band gap of 0.91 eV, of which a film 500 nm thick on a mirror, with no reflection at its front, absorbs 50.4. With only the radiative loss of a perfect absorber with that gap, a film's efficiency would be 28.8%. That is as uncertain as the absorption near the edge.", "The shift exceeds the gap that it corrects, so the strength of the absorption near the edge is uncertain.", "Spin–orbit coupling, which is left out, narrows the least direct gap by 0.07 eV, and may move the onsets by as much.", "The remaining notes are on the crystal's structure and ground state.", "Another structure of this formula, one from the Materials Project in space group I-42m, lies 12 meV per atom below the crystal."]}, "run_times": {"this_property": ["HSE06 single point with band energies, 2 runs (16 atoms, 54 k-points): 68 s (bands at 5 k-points) and 78 s (bands at 3 k-points) on 32 vCPUs (AMD EPYC).", "HSE06 single point (16 atoms, 54 k-points): 3.2 min on 32 vCPUs (AMD EPYC).", "r²SCAN single point with independent-particle optics, 2 runs (16 atoms, 96 k-points): 43 s (1 k-point for the optics, 21 empty bands) and 16 min (69 empty bands) on 16 vCPUs (AMD EPYC).", "Together these used 7.5 vCPU-hours."]}}